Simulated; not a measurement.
{"formula": "Ag3Zn5", "space_group": "Cmmm", "property": "electric field gradients and quadrupole couplings", "method": {"name": "r²SCAN", "program": "dft", "known_error": "In our tests on 74 crystals, 83 quadrupole couplings of various elements lay typically 10% from the measured ones, and within 25% four times in five, though small ones can be far off."}, "caution": "Some of these results are doubtful; see the notes after them.", "values": {"sites": null}, "structure": {"cell": {"a": 7.614, "b": 7.983, "c": 3.998}, "sites": [["Ag", "2a", 0, 0, 0], ["Ag", "4j", 0, 0.2604, 0.5], ["Zn", "2b", 0.5, 0, 0], ["Zn", "4e", 0.25, 0.25, 0], ["Zn", "4h", 0.2457, 0, 0.5]], "relaxed_in": "r²SCAN", "starting_structure": "a calculated one from the Alexandria database"}, "ground_state": {"method": "r²SCAN", "program": "dft", "energy_above_hull_meV_per_atom": 35, "magnetic_order": "none"}, "notes_on_the_results": {"notes": ["The gradients are for atoms at rest. Vzz is the tensor's principal value of largest size, in 10²¹ V/m², and η its asymmetry. C_Q is the size of eQVzz/h, for ⁶⁷Zn, which has spin 5/2 and Q = +122 mb (Stone, IAEA, INDC(NDS)-0833, 2021). A site's number counts its element's sites in the structure's order. None is given as a value, since a gradient at Zn didn't settle.", "At Zn1, Vzz = +1.35 along a and η = 0.15, so ⁶⁷Zn has C_Q = 3.98 MHz and its highest NQR line at 1.19 MHz.", "At Zn2, Vzz = +0.68 towards a neighbouring Zn and η = 0.82, so ⁶⁷Zn has C_Q = 2.01 MHz and its highest NQR line at 0.547 MHz. A coarser mesh of k-points changes it by 14%.", "The gradient at Zn3 didn't settle, since its Vzz of about +0.17 changes by 0.05 on a coarser mesh of k-points.", "Vzz at other sites: Ag1 +1.35, Ag2 +1.45.", "At another element's site that isn't called unsure, a coarser mesh of k-points may change the gradient by up to a quarter, or by 0.04 × 10²¹ V/m² where it is small."]}, "run_times": {"this_property": ["r²SCAN single point with electric field gradients, 2 runs (8 atoms): 14 s (1,584 k-points) and 23 s (3,328 k-points) on 16 vCPUs (AMD EPYC)."]}}